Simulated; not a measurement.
{"formula": "CsTiI3", "space_group": "C2/c", "property": "Bader charges", "method": {"name": "r²SCAN+U+rVV10 (U = 1.4 eV on Ti), with Bader's analysis of the density", "program": "our DFT code", "known_error": "In our tests on over 100 crystals, our DFT code's and VASP's mean charges of an element differed by 0.01 e in the median, and by about 0.3 e at most, in perchlorates, where our DFT code's match a calculation with all the electrons."}, "notes": ["A Bader charge is not an oxidation state: in a salt it's usually smaller, and in an alloy it also counts how the atoms share the space.", "Our own script averages the atoms' charges, and gives any maximum of the density on a bond between two like atoms of a non-metal or metalloid to those atoms.", "The values leave out spin–orbit coupling.", "The remaining notes are on the crystal's structure and ground state.", "In our tests on five chlorides and bromides, the gap in r²SCAN with a U was up to 1.5 eV too narrow.", "r²SCAN+U+rVV10 can choose the wrong magnetic order, or give one to a crystal that really has none.", "With a U, an order of the d orbitals can distort a crystal far more than it really does."], "values": {"mean_charges_e": {"Cs": 0.85, "Ti": 1.35, "I": -0.73}, "mean_basin_volumes_Å3": {"Cs": 41.0, "Ti": 13.4, "I": 48.2}}, "structure": {"cell": {"a": 8.196, "b": 14.181, "c": 6.854, "beta": 90.82}, "sites": [["Cs", "4e", 0, 0.3337, 0.25], ["Ti", "4a", 0, 0, 0], ["I", "4e", 0, 0.833, 0.25], ["I", "8f", 0.2499, 0.4158, 0.744]], "relaxed_in": "r²SCAN+U+rVV10 (U = 1.4 eV on Ti)", "starting_structure": "a calculated one from the Materials Project"}, "ground_state": {"method": "r²SCAN+U+rVV10", "program": "our DFT code", "energy_above_hull_meV_per_atom": 0, "magnetic_order": "antiferromagnetic"}, "notes_on_the_results": {"notes": ["The remaining notes are on the crystal's structure and ground state.", "The crystal's relaxation began in space group P6_3/mmc with 10 atoms in the primitive cell, and didn't keep that symmetry."]}, "run_times": {"this_property": ["Our DFT code, r²SCAN+U+rVV10 single point with Bader charges (20 atoms, 72 k-points, spin-polarised): 2.1 min on 16 vCPUs (AMD EPYC)."]}}